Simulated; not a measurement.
{"formula": "Li4Ca3Si2N6", "space_group": "C2/m", "property": "lattice thermal conductivity", "of": {"temperature_K": 300}, "method": {"name": "the phonons' Boltzmann equation with three-phonon, four-phonon and isotope scattering, and wave-like tunnelling between branches, on forces from r²SCAN", "program": "The DFT code, phono3py 4.13 and FourPhonon 1.3, with our own scripts for the force constants", "known_error": "In our test of r²SCAN near 300 K on 44 crystals that are bonded in three dimensions, it lay typically 13% above single crystals' measured values and 50% above polycrystals', and one in ten was off by a factor of 2."}, "notes": ["The crystal is taken as perfectly ordered, and any mixing of its elements on one kind of site, as in a solid solution, would usually lower the conductivity, and greatly if their masses differ widely.", "The conductivity is a mean over directions, for the perfect lattice as it is at 0 K, whether or not that survives to this temperature.", "The force constants were fitted to the forces in 92 randomly displaced supercells, with Born charges found by perturbation theory with r²SCAN.", "The strongest bonds set the cubic forces' share, which says little of a loosely held atom.", "The carriers' medians are weighted by the heat that each mode carries, and that of the free path needn't be the product of the other two. These medians follow whichever modes still carry the heat, so more scattering can raise them.", "Branches are counted from the lowest at each wavevector.", "The phonons' mesh has 490 wavevectors, and a listed mode's share of the heat is that of all its equivalent wavevectors together. The modes nearest Γ also stand for the longer waves that the mesh misses, so their shares, and those of the lowest frequencies, depend on the mesh.", "Tunnelling between branches is in the conductivity, and is left out of the shares of the heat and of the medians.", "An element's sites are numbered in the order in which the structure lists them.", "Wavevectors q are in the reciprocal axes of the conventional cell. After ≡ comes the shortest equivalent one.", "The remaining notes are on the crystal's structure and ground state.", "The gap in r²SCAN is typically 20 to 30% too narrow, by our tests."], "values": {"conductivity_W_per_m_K": 4.3, "conductivity_by_axis_W_per_m_K": {"a": 4.6, "b": 3.8, "c": 4.6}, "principal_conductivities_W_per_m_K": [3.8, 4.1, 5.0], "isotopically_pure_conductivity_W_per_m_K": 4.4, "conductivity_in_100_nm_grains_W_per_m_K": 3.5, "conductivity_by_axis_within_one_100_nm_grain_W_per_m_K": {"a": 3.8, "b": 3.0, "c": 3.6}, "frequency_below_which_heat_is_carried_in_100_nm_grains_cm-1": {"50%": 130, "90%": 425}, "percent_of_heat_by_the_lowest_three_branches_in_100_nm_grains": 46, "lattice_thermal_diffusivity_mm2_per_s": 1.7, "isochoric_heat_capacity_MJ_per_m3_K": 2.6, "heat_carriers": {"median_free_path_nm": 13, "median_speed_km_per_s": 3.8, "median_lifetime_ps": 3.0, "percent_of_heat_capacity_that_carries_half_the_heat": 0.9}, "frequency_below_which_heat_is_carried_cm-1": {"50%": 104, "90%": 370}, "percent_of_heat_by_frequency_cm-1": {"0 to 100": 48, "100 to 200": 28, "200 to 300": 12, "300 to 400": 4, "400 to 500": 4, "500 to 600": 2, "over 600": 3}, "percent_of_heat_by_branch": {"1": 15, "2": 20, "3": 20, "4": 10, "5": 3, "6": 2, "7 to 45": 29}, "modes_that_carry_the_most_heat": [{"branch": 3, "at": "q = (0, 0, 1/7)", "equivalent_wavevectors": 2, "frequency_cm-1": 68, "speed_km_per_s": 8.3, "lifetime_ps": 13, "percent_of_heat": 4.7}, {"branch": 3, "at": "q = (0, 1/5, 0)", "equivalent_wavevectors": 2, "frequency_cm-1": 54, "speed_km_per_s": 7.6, "lifetime_ps": 18, "percent_of_heat": 4.3}, {"branch": 3, "at": "q = (1/7, 0, 0)", "equivalent_wavevectors": 2, "frequency_cm-1": 67, "speed_km_per_s": 7.9, "lifetime_ps": 8.3, "percent_of_heat": 2.7}, {"branch": 2, "at": "q = (0, 1/5, 1/7)", "equivalent_wavevectors": 4, "frequency_cm-1": 58, "speed_km_per_s": 5.2, "lifetime_ps": 11, "percent_of_heat": 2.3}, {"branch": 1, "at": "q = (1/7, 0, 0)", "equivalent_wavevectors": 2, "frequency_cm-1": 44, "speed_km_per_s": 4.9, "lifetime_ps": 17, "percent_of_heat": 2.2}, {"branch": 1, "at": "q = (0, 0, 1/7)", "equivalent_wavevectors": 2, "frequency_cm-1": 41, "speed_km_per_s": 5.0, "lifetime_ps": 17, "percent_of_heat": 2.1}, {"branch": 2, "at": "q = (0, 0, 1/7)", "equivalent_wavevectors": 2, "frequency_cm-1": 42, "speed_km_per_s": 5.2, "lifetime_ps": 15, "percent_of_heat": 2.1}, {"branch": 2, "at": "q = (0, 1/5, 0)", "equivalent_wavevectors": 2, "frequency_cm-1": 38, "speed_km_per_s": 5.3, "lifetime_ps": 17, "percent_of_heat": 2.0}], "heat_capacity_weighted_anharmonic_linewidth_percent_of_frequency": 2.3, "cubic_forces_at_classical_thermal_displacements_percent_of_harmonic": 16, "four_phonon_percent_of_heat_carrying_phonons_scattering": 10, "tunnelling_percent_of_conductivity": 11}, "structure": {"cell": {"a": 5.775, "b": 9.679, "c": 5.958, "beta": 90.55}, "sites": [["Li", "8j", 0.1394, 0.3244, 0.8744], ["Ca", "2a", 0, 0, 0], ["Ca", "4h", 0, 0.1855, 0.5], ["Si", "4i", 0.3818, 0, 0.6693], ["N", "4i", 0.3071, 0, 0.3676], ["N", "8j", 0.2146, 0.3506, 0.2093]], "relaxed_in": "r²SCAN", "starting_structure": "a calculated one from the Materials Project"}, "ground_state": {"method": "r²SCAN", "program": "dft", "energy_above_hull_meV_per_atom": 0, "magnetic_order": "none"}, "notes_on_the_results": {"notes": ["The direction of the lowest principal value lies along b.", "The conductivity would be 12% higher without four-phonon scattering, and unchanged in the relaxation-time approximation.", "Our own correction for the longest sound waves, which phono3py's mesh samples poorly, gives 14% of the conductivity.", "The grains' walls are taken to scatter every phonon. The conductivity in grains includes 0.49 W/(m K) of tunnelling, which was calculated again with the walls' scattering added to the modes' widths. The values by axis within one grain include tunnelling.", "Tunnelling isn't calculated again for the mean values without four-phonon scattering and with one isotope of each element, but is held at 0.49 W/(m K).", "By the fitted force constants, the lowest optical mode at Γ is 80 cm⁻¹, with 78% of its kinetic energy on Ca (62% on Ca1 and 16% on Ca2); and the lowest mode of the waves that double the cell, at q = (1, 0, 1/2) ≡ (0, 1, 1/2), is 75 cm⁻¹, with 90% of its kinetic energy on Ca (79% on Ca1 and 11% on Ca2). A mode can be low because its atoms are heavy, so these shares needn't show which atom is held most loosely.", "A separate calculation of its harmonic spectrum, by frozen waves, found no imaginary mode at its own wavevectors."]}, "run_times": {"this_property": ["Drawing of randomly displaced supercells: 2 s on 4 vCPUs (Intel Xeon).", "r²SCAN single point, 58 runs: from 6 s (60 atoms, 2×2×2 k-mesh) to 13 s (45 atoms, 18 k-points) on 16 vCPUs (AMD EPYC), summing to 8.2 min.", "r²SCAN single point, 38 runs: from 10 s (45 atoms, 6 k-points) to 20 s (45 atoms, 12 k-points) on 4 vCPUs (AMD EPYC), summing to 9.6 min.", "r²SCAN DFPT permittivity and Born charges with their ground state (15 atoms, 96 k-points, further k-points of its own for the field's response): 17 s on 16 vCPUs (AMD EPYC).", "phono3py and FourPhonon, phonon Boltzmann transport with three-phonon scattering and randomly sampled four-phonon processes, after a fit of force constants to given forces (15 atoms, 490 three-phonon q-points): 4.9 min on 16 vCPUs (Intel Xeon).", "Together these used 4.2 vCPU-hours."]}}